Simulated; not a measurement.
{"formula": "NiTi4(PO4)6", "space_group": "R-3", "property": "electronic permittivity and Born charges", "method": {"name": "HSE06 perturbation theory, with the ions held, on the structure from r²SCAN+U (U = 2.4 eV on Ni and 1.4 eV on Ti), in its magnetic order", "program": "dft", "known_error": "In our tests of HSE06 on 15 magnetic insulators, beside four in which it gave no value or didn't finish, the electronic permittivity was typically 6% from the measured one, and no crystal's mean error was much over 10%, except in two compounds of Eu, whose values were 20 and 51% too high."}, "notes": ["The indices and the reflectance, at normal incidence, hold well below the gap and above the vibrations, and the polarisability is by Clausius and Mossotti's relation. A single permittivity is a mean over directions, and the single index and the reflectance follow from the mean electronic permittivity. The principal indices are listed lowest first, and the birefringence is their spread.", "Tensors have x along a and y in the plane of a and b, and a Born tensor is that of the atom at its site's listed position, with a row for each direction of the field. An element's sites are numbered in the structure's order.", "The structure's stability wasn't tested in HSE06.", "The remaining notes are on the crystal's structure and ground state.", "In our tests on oxides of divalent Mn or Ni, the gap in r²SCAN with a U was mostly too narrow, by up to 1.8 eV.", "r²SCAN+U can choose the wrong magnetic order, or give one to a crystal that really has none."], "caution": "The crystal's structure or ground state is in some doubt; see the notes after the results.", "structure": {"cell": {"a": 8.578, "c": 20.483}, "sites": [["Ni", "3a", 0, 0, 0], ["Ti", "6c", 0, 0, 0.1456], ["Ti", "6c", 0, 0, 0.3692], ["P", "18f", 0.0084, 0.2927, 0.7458], ["O", "18f", 0.0072, 0.1901, 0.6859], ["O", "18f", 0.0136, 0.1931, 0.8079], ["O", "18f", 0.0298, 0.8454, 0.9246], ["O", "18f", 0.0189, 0.1958, 0.4196]], "relaxed_in": "r²SCAN+U (U = 2.4 eV on Ni and 1.4 eV on Ti)", "starting_structure": "a calculated one from the Open Quantum Materials Database"}, "values": {"electronic_permittivity": 3.37, "refractive_index": 1.84, "principal_refractive_indices": [1.814, 1.848, 1.848], "birefringence": 0.034, "reflectance_below_the_gap": 0.087, "electronic_polarisability_Å3_per_formula_unit": 45.9, "electronic_permittivity_tensor": [[3.41, 0, 0], [0, 3.41, 0], [0, 0, 3.29]], "born_charges_e": [{"site": "Ni", "mean": 2.35, "tensor": [[2.04, -0.08, 0], [0.08, 2.04, 0], [0, 0, 2.99]]}, {"site": "Ti1", "mean": 5.58, "tensor": [[5.44, -0.17, 0], [0.17, 5.44, 0], [0, 0, 5.84]]}, {"site": "Ti2", "mean": 5.9, "tensor": [[6.21, 0.16, 0], [-0.16, 6.21, 0], [0, 0, 5.26]]}, {"site": "P", "mean": 4.64, "tensor": [[4.91, -0.37, -0.01], [-0.36, 5.02, -0.31], [1.14, 0.28, 3.99]]}, {"site": "O1", "mean": -2.1, "tensor": [[-1.56, 0.72, 0.72], [0.73, -2.39, -1.26], [0.51, -1.19, -2.35]]}, {"site": "O2", "mean": -2.26, "tensor": [[-1.53, 1.0, -0.93], [0.83, -2.75, 1.52], [-0.88, 1.39, -2.49]]}, {"site": "O3", "mean": -2.22, "tensor": [[-2.08, 1.28, -0.19], [1.19, -2.68, 0.29], [-0.36, 0.62, -1.9]]}, {"site": "O4", "mean": -2.28, "tensor": [[-1.56, 0.99, 0.27], [1.18, -3.83, -0.81], [0.6, -1.17, -1.45]]}]}, "ground_state": {"method": "r²SCAN+U", "program": "dft", "energy_above_hull_meV_per_atom": 2, "magnetic_order": "ferromagnetic", "kind_of_order_is_decided_in_this_method": false}, "notes_on_the_results": {"notes": ["The remaining notes are on the crystal's structure and ground state.", "The magnetic order is undecided, since the lowest states are too close to rank with confidence. The spins lie 8.4 Å or more apart and hardly couple, so they would be paramagnetic at all but the lowest temperatures."]}, "run_times": {"this_property": ["HSE06 single point (35 atoms, 9 k-points, spin-polarised): 31 s on 16 vCPUs (Intel Xeon).", "HSE06 DFPT permittivity and Born charges with their ground state (35 atoms, 9 k-points, further k-points of its own for the field's response, spin-polarised): 4.2 min on 32 vCPUs (Intel Xeon).", "Together these used 2.4 vCPU-hours."]}}